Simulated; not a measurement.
{"formula": "La2CSe", "space_group": "R-3m", "property": "plasma frequency and Fermi velocity", "method": {"name": "r²SCAN", "program": "The DFT code and BoltzTraP2 26.3.1", "known_error": "In our tests on 28 metals, its plasma frequencies missed the measured ones by 13% in the median and were mostly too high, most of all in the magnets Fe and FeSn, at 1.7 and 2.6 times the measured."}, "notes": ["BoltzTraP2 interpolated the bands from 4336 irreducible k-points. The sums over the Fermi surface are at 300 K, without spin–orbit coupling. The plasma frequency is Drude's, unscreened. All electrons are taken to have one mean free path λ, which isn't calculated. Correlations that make electrons heavier are left out."], "caution": "Some of these results are doubtful; see the notes after them.", "values": {"plasma_frequency_eV": 0.34, "rms_fermi_velocity_1e5_m_per_s": 2.15, "resistivity_times_mean_free_path_1e-16_ohm_m2": null, "lowest_plasma_frequency_eV": 0.32, "highest_plasma_frequency_eV": 0.34, "resistivity_times_mean_free_path_along_best_axis_1e-16_ohm_m2": null, "resistivity_times_mean_free_path_along_worst_axis_1e-16_ohm_m2": null}, "structure": {"cell": {"a": 4.043, "c": 21.095}, "sites": [["La", "6c", 0, 0, 0.2642], ["C", "3a", 0, 0, 0], ["Se", "3b", 0, 0, 0.5]], "relaxed_in": "r²SCAN", "starting_structure": "a calculated one from the Alexandria database"}, "ground_state": {"method": "r²SCAN", "program": "dft", "energy_above_hull_meV_per_atom": 57, "magnetic_order": "none"}, "notes_on_the_results": {"notes": ["The plasma frequency is 0.34 eV in the ab plane and 0.32 along c, with a root mean square of 0.34. On their own k-mesh, these sums have 0.023 states per eV and atom at the Fermi level.", "The resistivity times λ is 1000 × 10⁻¹⁶ Ω m² in the ab plane and 1100 along c, with a harmonic mean of 1100. A product of over 999 isn't given as a value, since it is only rough, and the k-mesh's noise can make it far too low.", "In this method it has few carriers, whose number rests on a slight overlap of the bands, so these figures are only rough.", "The remaining notes are on the crystal's structure and ground state.", "The ground state's bands, in r²SCAN, touch or overlap only slightly, and that functional can close a real gap."]}, "run_times": {"this_property": ["r²SCAN single point with band energies, 6 runs (4 atoms, 500 k-points): from 13 s (bands at 320 k-points) to 16 s (bands at 213 k-points) on 4 vCPUs (AMD EPYC), summing to 86 s.", "r²SCAN single point with band energies, 4 runs (4 atoms, 500 k-points): from 8 s (bands at 598 k-points) to 15 s (bands at 2,168 k-points) on 16 vCPUs (AMD EPYC), summing to 50 s.", "BoltzTraP2, band interpolation and Boltzmann transport, 4 runs (4 atoms, 3 bands): from 2 s (98 irreducible k-points) to 11 s (1,513 irreducible k-points) on 4 vCPUs (Intel Xeon), summing to 18 s.", "BoltzTraP2, band interpolation and Boltzmann transport (4 atoms, 3 bands, 4,336 irreducible k-points): 78 s on 32 vCPUs (AMD EPYC).", "Together these used 62 vCPU-minutes."]}}